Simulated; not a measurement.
{"formula": "LaCuTeS", "space_group": "P2_1/c", "property": "point defect", "of": {"defect": "Gd on La's site"}, "method": {"name": "HSE06 supercell at one k-point, with the atoms held where r²SCAN left them after a search in PBEsol, and corrected for its size, with the 4f electrons of Gd held in the core, as many as Gd³⁺ has", "program": "VASP 6.6.1, with our DFT code for the band gap and the permittivities, and pydefect 0.10.1 for the correction", "known_error": "This sort of defect wasn't checked systematically, but donors' levels deeper than 0.1 eV were 0.3 eV from measured ones on average, and anion vacancies' 0.5 eV; any level at which the 4f shell of Gd gains or loses an electron is missing, and so is any charge that needs one."}, "notes": ["Charges from +2 to −2 were calculated, in a supercell of 48 atoms whose images lie 10.2 Å apart. There, at one mean-value k-point, away from Γ, VASP relaxed 15 defect structures with PBEsol, and then, with r²SCAN, the best at each charge that the defect held. A relaxation stops, often at its first step in the second functional, once it is predicted to gain under 4 meV more in the first or 8 meV in the second, and that gain is counted. One that runs out of steps may have up to 50 meV left. The size correction (after Kumagai and Oba) uses a static permittivity of 20 to 26 by axis.", "An electron that might trap itself beside it wasn't sought. Only the nearest neighbours are listed, so longer bonds may be left out.", "The remaining notes are on the crystal's structure and ground state.", "r²SCAN puts Cu's and Ag's filled d levels too high, so such a compound's gap is typically 0.6 to 1.1 eV too narrow, and can close.", "With spin–orbit coupling a gap in r²SCAN is usually too narrow, so it needn't be nearer the real one than the gap without."], "caution": "Some of these results are doubtful; see the notes after them.", "values": {"host_band_gap_eV": 1.07, "stable_charges": [0], "transition_levels": []}, "structure": {"cell": {"a": 6.514, "b": 7.792, "c": 7.512, "beta": 94.69}, "sites": [["La", "4e", 0.1428, 0.0292, 0.2765], ["Cu", "4e", 0.4289, 0.6541, 0.4564], ["Te", "4e", 0.3805, 0.1088, 0.7228], ["S", "4e", 0.0948, 0.7277, 0.4999]], "relaxed_in": "r²SCAN", "starting_structure": "a measured one from the Crystallography Open Database"}, "ground_state": {"method": "r²SCAN", "program": "our DFT code", "energy_above_hull_meV_per_atom": 0, "magnetic_order": "none"}, "notes_on_the_results": {"notes": ["VASP then ran HSE06 on one of the defect's structures and on the perfect cell, with the atoms held. Those are the states that were stable in r²SCAN or might become so, and the hybrid hasn't tested any other charge. The valence-band top is the perfect cell's highest level, moved by r²SCAN's step from its k-point to the true top, and the gap of 1.1 eV is HSE06's by our DFT code. These values leave out spin–orbit coupling, which narrows the ground state's gap by 0.14 eV.", "The defect is neutral at every Fermi level, with no level found in the gap. No positive state was found to be stable in the gap. No negative state was found to be stable in the gap.", "Counting from the valence-band top, the study from r²SCAN's energies, in the same gap, has no level in the gap.", "At a charge of 0, it has 4 S at 2.75 to 3.04 Å, 4 Te at 3.22 to 3.69 Å and 1 Cu at 3.39 Å, where La had 4 S at 2.88 to 3.04 Å, 4 Te at 3.26 to 3.63 Å and 1 Cu at 3.47 Å.", "The 4f electrons of Gd are held in the core, so any band edge, level or trapping that they would bring is left out. Much of the conduction-band bottom lies on La, whose 4f levels r²SCAN misplaces, so the defect's levels are less sure than usual."]}, "run_times": {"this_property": ["Our DFT code, r²SCAN single point (16 atoms, 24 k-points): 17 s on 4 vCPUs (AMD EPYC).", "Our DFT code, HSE06 single point, 2 runs (16 atoms, 48 k-points): 2.9 min each on 32 vCPUs (AMD EPYC).", "Our DFT code, r²SCAN single point with band energies (16 atoms, 54 k-points, bands at 4 k-points): 23 s on 4 vCPUs (AMD EPYC).", "Our DFT code, r²SCAN DFPT Γ-point phonons, permittivity and Born charges with their ground state (16 atoms, 112 k-points, further k-points of its own for the field's response): 10 min on 16 vCPUs (AMD EPYC).", "pydefect, finite-size charge corrections, 12 runs: 2 to 3 s each on 4 vCPUs (AMD EPYC), summing to 33 s.", "Its runs, timed or not, include those on the perfect crystal, and the semilocal search for the defect's structures."]}}